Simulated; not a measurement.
{"formula": "Np2BrF6", "space_group": "C2/m", "property": "effective masses", "method": {"name": "r²SCAN without spin–orbit coupling or phonons, as the bare bands' conductivity masses, averaged over each edge's carriers at 300 K", "program": "The DFT code and BoltzTraP2 26.3.1"}, "notes": ["A carrier's mass is the harmonic mean over directions.", "The distance to the next band is the least at one k-point, among the states within 0.1 eV of the edge.", "A density-of-states mass is that of one band with both spins which would hold as many carriers.", "The moments are held in their order, which a real crystal may have lost at 300 K. Another order, even of nearly the same energy, can halve or double a heavy mass.", "Values are capped at 50 mₑ. A heavier mass is only rough, and the interpolation's noise can make it far too light.", "In reality an actinide's 5f bands are much changed by spin–orbit coupling and by correlation, which are left out, so the figures for any edge that is made of them are only a rough guide.", "Coordinates of k are in the reciprocal axes of the conventional cell.", "The remaining notes are on the crystal's structure and ground state.", "A partly filled 5f shell has several states in r²SCAN, and a calculation can end in one that is up to 0.1 eV per atom above the lowest, with another gap and another ranking of the magnetic orders. An order of the 5f electrons can distort a crystal far more here than it really does: in our tests it strained a cubic one by 3.5%.", "The ground state's moments on neptunium are the spins alone, without the orbital moments that spin–orbit coupling brings. The real moments on neptunium, and their order, may be quite different, or they may vanish.", "r²SCAN puts the filled 5f levels of neptunium too high and the empty ones too low, so the real gap may be much wider than r²SCAN's, as it was by 1.5 to 2 eV in our tests of three dioxides.", "The ground state's two gaps alone don't show whether spin–orbit coupling has inverted the bands.", "r²SCAN can choose the wrong magnetic order, or give one to a crystal that really has none."], "caution": "Some of these results are doubtful; see the notes after them.", "structure": {"cell": {"a": 11.648, "b": 4.1, "c": 7.349, "beta": 124.57}, "sites": [["Np", "4i", 0.296, 0, 0.2931], ["Br", "2a", 0, 0, 0], ["F", "4i", 0.2061, 0, 0.5399], ["F", "4i", 0.2301, 0, 0.8919], ["F", "4i", 0.4955, 0, 0.6584]], "relaxed_in": "r²SCAN", "starting_structure": "a calculated one from the Alexandria database"}, "values": {"electron_mass_mₑ": 4.2, "electron_masses_by_direction_mₑ": {"at 5° from the normal to the bc plane": 1.6, "along b": 11, "at 5° from c": "over 50"}, "electron_density_of_states_mass_mₑ": 7.1, "effective_density_of_conduction_states_at_300_K_per_cm3": 4.8e+20, "conduction_bottom_at": "near k = (0, 0.54, 0)", "distance_to_the_next_conduction_band_of_its_spin_eV": 1.03, "distance_to_the_conduction_bottom_of_the_other_spin_eV": 2.08, "hole_mass_mₑ": 23, "hole_masses_by_direction_mₑ": {"along b": 16, "at 20° from [101]": 17, "at 10° from [10−1]": "over 50"}, "hole_density_of_states_mass_mₑ": 12, "effective_density_of_valence_states_at_300_K_per_cm3": 1e+21, "valence_top_at": "near k = (0.49, 0, −0.32)", "distance_to_the_next_valence_band_of_its_spin_eV": 0.26, "distance_to_the_valence_top_of_the_other_spin_eV": 1.6}, "ground_state": {"method": "r²SCAN", "program": "dft", "energy_above_hull_meV_per_atom": 41, "magnetic_order": "ferromagnetic", "kind_of_order_is_decided_in_this_method": false}, "notes_on_the_results": {"notes": ["Spin–orbit coupling, which is left out, takes much of r²SCAN's gap, so the real masses may be far from these, and even several times lighter.", "Electrons, whose edge lies at a point near k = (0, 0.54, 0): 1.64 mₑ at 5° from the normal to the bc plane, 10.8 along b and 220 at 5° from c, with a harmonic mean of 4.25. Their density-of-states mass, that of one band with both spins which would hold as many carriers as all their valleys do, is 7.13 mₑ. At the edge's own wavevector, the next band of its spin lies 1.16 eV higher. Among the states within 0.1 eV of the edge, that vertical distance falls to about 1.03 eV. The other spin's edge lies about 2.08 eV higher.", "Holes, whose edge lies at a point near k = (0.49, 0, −0.32): 15.9 mₑ along b, 16.6 at 20° from [101] and 100 at 10° from [10−1], with a harmonic mean of 22.6. Their density-of-states mass, that of one band with both spins which would hold as many carriers as all their valleys do, is 12.0 mₑ. At the edge's own wavevector, the next band of its spin lies 0.46 eV lower. Among the states within 0.1 eV of the edge, that vertical distance falls to about 0.26 eV. The other spin's edge lies about 1.60 eV lower.", "HSE06 puts the valence top at Γ, so the holes' masses may differ from these.", "The gap of these bands, 0.10 eV, is well under HSE06's, 0.26, so their edges may be other states than the real ones, or have other shapes.", "The remaining notes are on the crystal's structure and ground state.", "The crystal's relaxation began in space group Immm with 9 atoms in the primitive cell, and didn't keep that symmetry.", "The magnetic order is undecided, since an order that lay near or below parallel spins in rougher runs has no final run on this structure."], "on_the_method": {"known_error": "We have no test on magnets or on bands as narrow as its electrons' and holes', whose masses depend strongly on the functional, and whose real carriers often hop as small polarons."}}, "run_times": {"this_property": ["r²SCAN single point with band energies, 6 runs (9 atoms, 288 k-points, spin-polarised): from 46 s (bands at 1 k-point) to 2.2 min (bands at 320 k-points) on 16 vCPUs (Intel Xeon), summing to 7.9 min.", "BoltzTraP2, band interpolation and Boltzmann transport (9 atoms, 6 bands, 610 irreducible k-points): 10 s on 4 vCPUs (AMD EPYC).", "Together these used 2.1 vCPU-hours."]}}